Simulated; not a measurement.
{"formula": "UNp2Pu3N6", "space_group": "C2/m", "property": "magnetic ground state among collinear orders", "method": {"name": "r²SCAN", "program": "dft", "known_error": "On compounds of Ce, Yb and the actinides in our tests, it told rightly whether a magnet has a net moment or is an antiferromagnet in 29 of 41, and gave moments to 30 of 43 that have no magnetic order."}, "notes": ["The moments are spins alone, and a site's is that within a sphere whose radius is about 0.4 of its atom's shortest bond.", "A label such as Pu1 counts that element's sites, in the structure's order.", "The values with spin–orbit coupling rest on a further run, with no atom moved and the spins started along c. All the others leave it out. A small change in an actinide's spin doesn't show that the coupling matters little.", "A partly filled 5f shell has several states in r²SCAN, and a calculation can end in one that is up to 0.1 eV per atom above the lowest, with another gap and another ranking of the magnetic orders. In our tests, r²SCAN's volumes for metals with moments on uranium, plutonium or americium ran from 6% too small to 15% too large. In our tests against measurement, r²SCAN bound U₂N₃ too strongly, by 0.12 to 0.15 eV per atom, though it had UN's formation energy right.", "r²SCAN can give a metal moments that are too large, or that the real one lacks, and can choose the wrong order."], "caution": "Some of these results are doubtful; see the notes after them.", "values": {"magnetic_order": "antiferromagnetic", "kind_of_order_is_decided_in_this_method": true, "net_moment_μB_per_formula_unit": 0.0, "site_moments_μB": {"U": [1.13, -1.13], "Np": [2.82, -2.82], "Pu1": [4.42, -4.42], "Pu2": [4.41, -4.41], "N1": [0.17, -0.17, 0.03, -0.03], "N2": [0.17, -0.17, 0.03, -0.03]}, "with_spin_orbit": {"sizes_of_spin_moments_μB": {"U": 0.87, "Np": 2.6, "Pu": 4.17, "N": {"from": 0.04, "to": 0.16}}}, "without_it_on_the_same_k_points": {"sizes_of_spin_moments_μB": {"U": 1.13, "Np": 2.82, "Pu": 4.41, "N": {"from": 0.03, "to": 0.17}}}, "list_of_orders": [{"order": "parallel spins (0.4 μB on U)", "energy_meV_per_magnetic_atom": 0}, {"order": "the ground state's order (spins opposed in none of the Pu1–Pu2 pairs at 3.46 Å, none of the Pu2–Pu2 pairs at 3.46 Å, half of the Np–Pu1 pairs at 3.52 Å, half of the Np–Pu2 pairs at 4.95 Å and half of the Np–Pu1 pairs at 4.95 Å)", "energy_meV_per_magnetic_atom": 11.0}, {"order": "Np opposed to Pu (spins opposed in none of the Pu1–Pu2 pairs at 3.46 Å, none of the Pu2–Pu2 pairs at 3.46 Å, all of the Np–Pu1 pairs at 3.52 Å, all of the Np–Pu2 pairs at 4.95 Å and all of the Np–Pu1 pairs at 4.95 Å) (0.1 μB on U)", "energy_meV_per_magnetic_atom": 17.3}]}, "structure": {"cell": {"a": 6.041, "b": 10.46, "c": 6.095, "beta": 109.31}, "sites": [["U", "2a", 0, 0, 0], ["Np", "4g", 0, 0.3336, 0], ["Pu", "2d", 0, 0.5, 0.5], ["Pu", "4h", 0, 0.1685, 0.5], ["N", "4i", 0.2443, 0, 0.7652], ["N", "8j", 0.2378, 0.1611, 0.2306]], "relaxed_in": "r²SCAN", "starting_structure": "a calculated one from the Alexandria database"}, "ground_state": {"method": "r²SCAN", "program": "dft", "energy_above_hull_meV_per_atom": 0}, "notes_on_the_results": {"notes": ["By their coarse meshes of k-points, the list's energies can be several meV off.", "The moments on uranium, neptunium and plutonium are the spins alone, without the orbital moment, which opposes the spin and is usually as large or larger. The real moments on uranium, neptunium and plutonium, and their order, may be quite different, and in many such metals they vanish. With five 5f electrons plutonium's real moment is about 1 μB at most, and with six it is zero, so a larger spin here doesn't mean a larger real moment.", "Spins are parallel out to 3.49 Å, and opposed in half of the Np–Pu2 pairs at 3.51 Å and in half of the Np–Pu1 pairs at 3.51 Å. The spins form (001) layers 2.9 Å apart, two up and two down. The pairs that N bridges at over 140° are Pu–N–U at 4.94 Å (177 to 178°), half opposed; and Np–N–Pu at 4.95 Å (174 to 175°), half opposed.", "This is the lowest state found from 26 collinear starts. The list's distances and energies, per U or Np or Pu atom, are from rougher runs with fewer k-points, on the structure relaxed from parallel spins. With the two compared states relaxed and with the full k-points, this state lies 8.3 meV per U or Np or Pu atom below parallel spins. The list leaves out further states, from +20 up.", "In its magnetic order, a distortion shifts atoms by up to 0.02 Å, which is averaged out in the structure that is given.", "DFT can miss strong correlation in the 5f bands of uranium, neptunium and plutonium, so the real states at the Fermi level may be quite different."]}}